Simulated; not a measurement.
{"step": "MoO2(NH2)Cl2* → MoO2(NH)Cl2* + H*", "face": "β-Mo₂N(001)", "about": "Part of a network of reactions for the thermal atomic layer deposition of Mo2N on itself. The slab was cut from the crystal at rev-vdW-DF2's lattice (a = 4.244, c = 7.987 Å), and is 10.3 Å thick, with its lowest 67% of atoms held and Mo and N outermost. In rev-vdW-DF2 it had the lowest surface energy of 12 endings with the film's own formula, of 8 low-index faces that aren't polar, each in its smallest cell. In rev-vdW-DF2's tests of this slab with Cl, CO and an adatom, a finer k-mesh than the energies' moved an energy of adsorption by up to 0.03 eV (1.3%), a wider cell (where the site was the same) by 0.01 eV (0.4%), and more held layers by 0.01 eV (0.6%), where the percentages are of those energies' mean size. In rev-vdW-DF2 3.5% of the bulk crystal's phonon modes are imaginary, down to 125i cm⁻¹, so it may distort, though this slab didn't. By that functional's static energies this ending would take up more N wherever the film is stable, so a lone fragment here binds to a face that would probably be partly covered. Vibrations are taken on a rigid slab, so by the reduced mass the stretch of a bond to one of its N, other than H's, can be a quarter or more too low. The film is taken to be this form of the crystal, though it may grow in another, or be amorphous.", "method": "Plane-wave PAW DFT in our DFT code. rev-vdW-DF2 made the structures and vibrations, from starts that learned potentials proposed, and r²SCAN+rVV10, optB88-vdW and RPBE are single points on those structures. optB88-vdW is close kin to rev-vdW-DF2, so their agreement shows little, and RPBE has no dispersion, so it binds large fragments too weakly. A star marks what is adsorbed. Each fragment is alone in its cell on a clean face, where a film that grows is crowded and rough. Energies are electronic, with no zero-point energy unless they say so. The slab is Mo72N36, with its lowest 72 atoms held, in a cell of 1.08 nm² by 27.5 Å, with a dipole correction. Its k-mesh is 2×2 shifted for structures and 3×3 shifted for energies, which are extrapolated from a Gaussian smearing of 0.2 eV. Each energy had a search for lower electronic states. rev-vdW-DF2's also tested for a magnet, and the other methods have spin only where it found one. Wavenumbers are with the slab held still, so by the reduced mass the stretch of a bond to one of its atoms is too low, by up to about half where that atom is much the lighter. Reactants and products are each at their lowest found, and apart, from runs that aren't among those timed here. Atoms count as bonded within 1.22 times the sum of their covalent radii plus 0.1 Å, and hollows of different stacking aren't told apart.", "search": "The learned potential PET-MAD began 18 scans and 40 guesses with the bonds half made, and refined the lowest, which it also tried at 24 other places. Another learned potential climbed from 32 copies of the lowest tops. DFT tried 3 of the lowest paths, and a lower one may exist. Moves between sites and conformers are taken to be faster than the step. One calculator jumped between all these structures, which is the likely cause of any warning on its trajectory's energy.", "known_errors": ["Against 15 barriers of small molecules on Ru, Rh, Ir and NiAl, derived from measurements (three are those of functionals that match molecular beams, one of them RPBE), the mean absolute error was 0.41 eV (46% of the mean size) in rev-vdW-DF2, 0.50 (55%) in r²SCAN+rVV10, 0.35 (39%) in optB88-vdW and 0.16 (18%) in RPBE. On average rev-vdW-DF2 put the 7 from the gas 0.56 eV (77%) too low, the 5 splittings on the surface 0.29 eV (31%) too low and the 3 recombinations 0.28 eV (22%) too high. In rev-vdW-DF2, 29 differences between them of over 0.2 eV (0.87 on average) were 58% off, and 86% had the right sign. So rev-vdW-DF2 missed our pass mark (0.2 eV and 25%, with differences under 50% off and 85% right in sign). RPBE met it. Trends between faces are barely tested. No measured case had a halogen, a precursor or a large ligand, or was on Mo or a silicide.", "In all 26 whole reactions that were checked against tabulated enthalpies (of metal halides, carbonyls and RuO₄), all four methods put the way from the gaseous precursor to the film too far uphill, by a mean 1.6 to 1.9 eV a molecule (47% to 57% of the mean size). Their spread doesn't show this error, and how it's shared among the steps is unknown.", "A random 162 steps were searched again on PET-MAD alone, about three times as hard and from another seed. In rev-vdW-DF2 its top was over 0.1 eV lower (about 14% of a typical barrier) in 24, and that much higher in 11. Only 10 of the lower ones were converged saddles that lead to the products, and those were at most 0.5 eV lower.", "As a test of the program alone, VASP made r²SCAN+rVV10 single points on the same structures for 1099 steps of smaller fragments without spin. Its barriers differed from our DFT code's by a mean 0.004 eV (0.6% of their mean size), and by at most 0.03."], "outcome": "The top is a saddle that was converged on DFT's forces, with a negative curvature along its mode. DFT relaxations from its two sides gave the structures before and after it. Those could stop at 0.05 eV/Å, so either may be a shelf and no true minimum.", "top_above_the_reactants_eV": {"rev-vdW-DF2": 1.63, "r²SCAN+rVV10": 1.8, "optB88-vdW": 1.65, "RPBE": 1.68, "range": "0.17 eV, 10% of their mean size (0.17 eV without RPBE)"}, "reaction_energy_eV": {"rev-vdW-DF2": 0.48, "r²SCAN+rVV10": 0.6, "optB88-vdW": 0.51, "RPBE": 0.56, "range": "0.12 eV, 22% of their mean size (0.12 eV without RPBE)", "signs": "agree"}, "rates": {"about": "By transition-state theory, at kT/h over the highest in free energy of the top and the two sides, with no tunnelling, diffusion or count of equivalent paths. Where two fragments meet, a constant is per site, and is to be multiplied by both coverages. The adsorbate's atoms vibrate harmonically on a rigid slab, with imaginary modes and those under 50 cm⁻¹ raised to that, which understates the entropy of what is loosely bound.", "°C": [200, 300, 400], "forward": {"rev-vdW-DF2_zero_point_change_to_the_top_eV": -0.21, "rev-vdW-DF2_prefactor_over_the_top_at_300_°C_per_s": "2.2e+13", "log10_rate_constant_per_s": {"rev-vdW-DF2": [-1.9, 0.9, 2.8], "r²SCAN+rVV10": [-3.6, -0.6, 1.5], "optB88-vdW": [-2.0, 0.7, 2.7], "RPBE": [-2.4, 0.4, 2.4], "range": [1.7, 1.5, 1.3], "range_without_RPBE": [1.7, 1.5, 1.3]}}, "backward": {"rev-vdW-DF2_zero_point_change_to_the_top_eV": 0.01, "rev-vdW-DF2_prefactor_over_the_top_at_300_°C_per_s": "6.8e+12", "log10_rate_constant_per_s": {"rev-vdW-DF2": [0.5, 2.7, 4.2], "r²SCAN+rVV10": [0.0, 2.2, 3.8], "optB88-vdW": [0.6, 2.7, 4.2], "RPBE": [0.7, 2.8, 4.3], "range": [0.7, 0.6, 0.5], "range_without_RPBE": [0.6, 0.5, 0.4]}}}, "in_rev-vdW-DF2": {"apart": {"MoO2(NH2)Cl2*": "Mo to 4 Mo; Cl to 1 Mo; N to 1 Mo; O to 1 Mo (×2)", "MoO2(NH)Cl2*": "Mo to 4 Mo; Cl to 1 Mo; N to 1 Mo; O to 1 Mo (×2)", "H*": "H to 4 Mo"}, "along_the_path": {"before": {"eV_against_the_top_on_the_structures_mesh": -1.38, "parting_N4–H5_Å": 1.02, "bonded": "Mo to 4 Mo; Cl to 1 Mo; N to 1 Mo; O to 1 Mo (×2)"}, "top": {"eV_against_the_top_on_the_structures_mesh": 0.0, "parting_N4–H5_Å": 1.4, "bonded": "Mo to 4 Mo; Cl to 1 Mo; N to 1 Mo; H to 1 Mo; O to 1 Mo (×2)"}, "after": {"eV_against_the_top_on_the_structures_mesh": -1.13, "parting_N4–H5_Å": 2.72, "bonded": "Mo to 4 Mo; Cl to 1 Mo; N to 1 Mo; H to 4 Mo; O to 1 Mo (×2)"}}, "at_the_top": {"bonds_to_the_slab_Å": {"Mo1–Mo(s)": [2.88, 3.02, 3.04, 3.37], "Cl2–Mo(s)": [2.44], "N4–Mo(s)": [2.07], "H5–Mo(s)": [1.9], "O7–Mo(s)": [1.94], "O8–Mo(s)": [1.93]}, "own_bonds_Å": {"Mo1–Cl2": 2.65, "Mo1–Cl3": 2.33, "Mo1–N4": 1.97, "N4–H6": 1.03, "Mo1–O7": 1.87, "Mo1–O8": 1.88}, "bader_charge_e": -1.79, "bader_charges_e": {"Mo1": 1.92, "Cl2": -0.56, "Cl3": -0.49, "N4": -1.09, "H5": -0.0, "H6": 0.39, "O7": -0.98, "O8": -0.98}, "work_function_eV": {"clean": 4.15, "with_it": 5.3}, "d_band_centre_of_the_bonded_atoms_when_clean_eV": -0.3, "largest_move_of_a_slab_atom_Å": 0.19, "wavenumbers_cm-1": "1313i 52 66 109 116 124 137 163 235 256 295 301 347 424 447 500 526 563 576 618 693 1002 1385 3370", "structure_Å": "Mo1 0.00 0.00 2.02; Cl2 1.87 1.87 2.19; Cl3 -0.28 -0.13 4.33; N4 -1.39 -1.38 1.87; H5 -1.67 -2.55 1.16; H6 -2.11 -1.54 2.58; O7 1.50 -1.08 1.75; O8 -1.08 1.52 1.76; Mo(s) -1.31 -1.28 -0.20; Mo(s) 1.76 1.75 -0.25; Mo(s) -1.18 1.71 -0.16; Mo(s) 1.73 -1.17 -0.18"}}, "run_times": ["a search for a fragment's poses with the learned potential PET-MAD (116 atoms): 1,231 s on 16 vCPUs (Intel Xeon).", "a search for a step's saddles with the learned potential PET-MAD (116 atoms): 1,298 s on 16 vCPUs (AMD EPYC).", "rev-vdW-DF2 search for a saddle and its ends in our DFT code, with the learned potential PET-MAD choosing the steps (116 atoms): 2,892 s on 16 vCPUs (Intel Xeon).", "rev-vdW-DF2 relaxation of a slab in our DFT code (108 atoms): 56 s on 16 vCPUs (AMD EPYC).", "rev-vdW-DF2 single point on a slab in our DFT code, with a search for lower electronic states, 3 runs (108 to 116 atoms): 31 to 1,487 s each on 16 vCPUs (AMD EPYC, Intel Xeon).", "r²SCAN+rVV10 single point on a slab in our DFT code, with a search for lower electronic states, 2 runs (108 to 116 atoms): 227 to 385 s each on 16 vCPUs (AMD EPYC, Intel Xeon).", "optB88-vdW single point on a slab in our DFT code, with a search for lower electronic states, 2 runs (108 to 116 atoms): 95 to 360 s each on 16 vCPUs (Intel Xeon).", "RPBE single point on a slab in our DFT code, with a search for lower electronic states, 2 runs (108 to 116 atoms): 78 to 122 s each on 16 vCPUs (AMD EPYC, Intel Xeon).", "searches for saddles and their ends with a learned potential, and not DFT (116 atoms): 35 s on one shared H100.", "rev-vdW-DF2 force constants of an adsorbate by finite differences in our DFT code, 2 runs (116 atoms): 610 to 659 s each on 16 vCPUs (AMD EPYC, Intel Xeon)."]}